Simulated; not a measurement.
{"formula": "La2YMg2", "space_group": "Cmmm", "property": "electric field gradients and quadrupole couplings", "method": {"name": "r²SCAN", "program": "dft", "known_error": "In our tests on 74 crystals, 83 quadrupole couplings of various elements lay typically 10% from the measured ones, and within 25% four times in five, though small ones can be far off."}, "notes": ["The gradients are for atoms at rest. Vzz is the tensor's principal value of largest size. A coupling is the size of eQVzz/h, for the isotope's tabulated quadrupole moment Q (Stone, IAEA, INDC(NDS)-0833, 2021)."], "caution": "Some of these results are doubtful; see the notes after them.", "structure": {"cell": {"a": 3.904, "b": 20.605, "c": 3.823}, "sites": [["La", "4i", 0, 0.1873, 0], ["Y", "2a", 0, 0, 0], ["Mg", "4j", 0, 0.414, 0.5]], "relaxed_in": "r²SCAN", "starting_structure": "a calculated one from the Alexandria database"}, "values": {"sites": {"La": {"Vzz_1e21_V_per_m2": 9.46, "asymmetry": 0.94, "Vzz_axis": "along b", "isotope": "139La", "quadrupole_coupling_size_MHz": 47.1, "highest_NQR_line_MHz": 9.14}, "Y": {"Vzz_1e21_V_per_m2": 3.19, "asymmetry": 0.14}, "Mg": {"Vzz_1e21_V_per_m2": 0.22, "asymmetry": 0.12, "isotope": "25Mg", "quadrupole_coupling_size_MHz": 1.06, "highest_NQR_line_MHz": 0.317}}}, "ground_state": {"method": "r²SCAN", "program": "dft", "energy_above_hull_meV_per_atom": 69, "magnetic_order": "none"}, "notes_on_the_results": {"notes": ["At Y and Mg, a coarser mesh of k-points may change the gradient by up to a quarter, or by 0.04 × 10²¹ V/m² where it is small.", "Where the asymmetry is near 1, Vzz's sign and axis say little."]}, "run_times": {"this_property": ["r²SCAN single point with electric field gradients (5 atoms, 2,700 k-points): 19 s on 16 vCPUs (Intel Xeon).", "r²SCAN single point with electric field gradients (5 atoms, 1,152 k-points): 51 s on 4 vCPUs (Intel Xeon).", "Together these used 8.5 vCPU-minutes."]}}